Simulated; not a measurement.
{"formula": "VMoCr14", "space_group": "Cmmm", "property": "magnetic ground state among collinear orders", "method": {"name": "r²SCAN", "program": "dft", "known_error": "On metals of V to Ni other than oxides and halides in our tests, it told rightly whether a magnet has a net moment or is an antiferromagnet in 82 of 96, made strong magnets' net moments 14% too large on average, and gave moments to 13 of 22 that have no magnetic order. Its competing phases and elements may have used any of our builds. Put on one zero, their energies agreed within 0.13 meV per atom in nine of ten, but about one magnetic run in fifty ended in another state."}, "notes": ["The moments are spins alone, and a site's is that within a sphere whose radius is about 0.4 of its atom's shortest bond.", "A label such as Cr1 counts that element's sites, in the structure's order.", "Moments that are too large can reverse the polarisation's sign, as they do in iron.", "r²SCAN puts the magnetic metals Cr, Fe and Co too low in energy beside many of their compounds, so one that has been made can seem unstable, most of all where that element is among its competing phases.", "In our tests r²SCAN made most magnetic metals' net moments too large, a few by over half. A weak moment can be several times too large, and even a large one may not be real.", "r²SCAN's large moments on Cr made several metals' volumes over 5% too large in our tests."], "caution": "Some of these results are doubtful; see the notes after them.", "values": {"magnetic_order": "ferrimagnetic", "kind_of_order_is_decided_in_this_method": true, "net_moment_μB_per_formula_unit": 0.18, "magnetisation_T": 0.01, "site_moments_μB": {"V": -1.73, "Mo": -1.03, "Cr1": -2.54, "Cr2": -2.53, "Cr3": 2.15, "Cr4": 2.49, "Cr5": -2.54, "Cr6": 2.33}, "spin_polarisation_at_fermi_level_percent": -20, "list_of_orders": [{"order": "the ground state's order (spins opposed in all of the Cr4–Cr5 pairs at 2.55 Å and all of the Cr2–Cr6 pairs at 2.57 Å)", "energy_meV_per_magnetic_atom": -357}, {"order": "spins opposed in all of the Cr2–Cr6 pairs at 2.57 Å (0.7 μB on V, 0.3 μB on Mo and 1.3 to 1.5 μB on only 3/7 of the Cr)", "energy_meV_per_magnetic_atom": -14.1}, {"order": "no moments", "energy_meV_per_magnetic_atom": 0}]}, "structure": {"cell": {"a": 5.945, "b": 8.412, "c": 8.414}, "sites": [["V", "2a", 0, 0, 0], ["Mo", "2b", 0.5, 0, 0], ["Cr", "2c", 0.5, 0, 0.5], ["Cr", "2d", 0, 0, 0.5], ["Cr", "4e", 0.25, 0.25, 0], ["Cr", "4f", 0.25, 0.25, 0.5], ["Cr", "8n", 0, 0.2489, 0.2531], ["Cr", "8o", 0.2494, 0, 0.2508]], "relaxed_in": "r²SCAN", "starting_structure": "a calculated one from the Alexandria database"}, "ground_state": {"method": "r²SCAN", "program": "dft", "energy_above_hull_meV_per_atom": 40}, "notes_on_the_results": {"notes": ["By their coarse meshes of k-points, the list's energies can be several meV off.", "The polarisation is averaged over about 0.1 eV, and is negative since it favours the minority spin.", "Spins are opposed in all of the Cr4–Cr5 pairs at 2.55 Å and in all of the Cr5–Cr6 pairs at 2.57 Å.", "This is the lowest state found from 102 collinear starts. The list's distances and energies, per V or Cr atom, are from rougher runs with fewer k-points, on one structure close to the final one. With the two compared states relaxed and with the full k-points, this state lies 222 meV per V or Cr atom below the state without moments."]}}